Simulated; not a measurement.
{"fragment": "SiCl2F2", "formula": "SiCl2F2", "face": "NbSi₂(10-12)", "about": "Part of a network of reactions for the thermal atomic layer deposition of NbSi2 on itself. The slab was cut from the crystal at rev-vdW-DF2's lattice (a = 4.810, c = 6.607 Å), and is 7.6 Å thick, with its lowest 52% of atoms held and Si outermost. In rev-vdW-DF2 it had the lowest surface energy, by only 1 to 3%, of 24 endings of 6 low-index faces that aren't polar, each in its smallest cell, at chemical potentials midway between those of the film's equilibria with its two neighbouring solids. In rev-vdW-DF2's tests of this slab with Cl, CO and an adatom, a finer k-mesh than the energies' moved an energy of adsorption by up to 0.006 eV (0.5%), a wider cell (where the site was the same) by 0.01 eV (1.0%), and more held layers by 0.03 eV (2.5%), where the percentages are of those energies' mean size.", "method": "Plane-wave PAW DFT. rev-vdW-DF2 made the structures and vibrations, from starts that learned potentials proposed, and r²SCAN+rVV10, optB88-vdW and RPBE are single points on those structures. optB88-vdW is close kin to rev-vdW-DF2, so their agreement shows little, and RPBE has no dispersion, so it binds large fragments too weakly. A star marks what is adsorbed. Each fragment is alone in its cell on a clean face, where a film that grows is crowded and rough. Energies are electronic, with no zero-point energy unless they say so. The slab is Nb27Si60, with its lowest 45 atoms held, in a cell of 1.53 nm² by 25 Å, with a dipole correction. Its k-mesh is 2×2 shifted for structures and 3×3 shifted for energies, which are extrapolated from a Gaussian smearing of 0.2 eV. Each energy had a search for lower electronic states. rev-vdW-DF2's also tested for a magnet, and the other methods have spin only where it found one. Free molecules and solids were relaxed in rev-vdW-DF2 too, in cells and meshes of their own, and each method has one cutoff for them and the slab. Atoms count as bonded within 1.22 times the sum of their covalent radii plus 0.1 Å, and hollows of different stacking aren't told apart. Wavenumbers are with the slab held still, so by the reduced mass the stretch of a bond to one of its atoms is too low, by up to about half where that atom is much the lighter.", "search": "The learned potential PET-MAD relaxed 112 starts, which were made by bringing the free molecule down onto the face, so a form that lies behind a barrier isn't among them. It then tried 96 changes to the lowest. Another learned potential relaxed 144 more starts. DFT relaxed 5 of the proposed structures.", "known_errors": ["Against 9 binding energies of H, O and small molecules on Ru, Rh and Ir, derived from measurements, the mean absolute error was 0.33 eV (29% of the mean size) in rev-vdW-DF2, 0.49 (43%) in r²SCAN+rVV10, 0.33 (29%) in optB88-vdW and 0.29 (25%) in RPBE. In rev-vdW-DF2, all of them were too strong. RPBE's error is mostly that of NH₃ and two alkanes, which it binds too weakly or not at all. In rev-vdW-DF2, 7 differences between them of over 0.2 eV (0.61 on average) were 25% off, and 100% had the right sign. So rev-vdW-DF2 missed our pass mark (0.2 eV and 25%, with differences under 50% off and 85% right in sign). Trends between faces are barely tested. No measured case had a halogen, a precursor or a large ligand, or was on Mo or a compound.", "A random 75 early fragments were searched again, about three times as hard and from another seed. In rev-vdW-DF2 that found a state over 0.1 eV lower (3% of a mean formation energy) in 6 of them, by at most 0.8 eV. The larger ones among them had had about 50 to 65 starts on PET-MAD, where later ones have 112."], "adsorption_energy_eV": {"reaction": "SiCl2F2(g) → SiCl2F2*", "rev-vdW-DF2": -0.33, "r²SCAN+rVV10": -0.34, "optB88-vdW": -0.42, "RPBE": 0.17, "range": "0.59 eV, 187% of their mean size (0.09 eV without RPBE)", "signs": "differ, but only by RPBE's"}, "formation_energy_eV": {"reaction": "2 HF(g) + SiH4(g) + 2 HCl(g) → SiCl2F2* + 4 H2(g)", "rev-vdW-DF2": -4.46, "r²SCAN+rVV10": -4.76, "optB88-vdW": -4.71, "RPBE": -3.51, "range": "1.25 eV, 29% of their mean size (0.30 eV without RPBE)", "signs": "agree"}, "desorption": {"about": "Whole, by detailed balance with an ideal gas, assuming that every collision sticks with no barrier, on 15 sites a nm². It may react sooner. The adsorbate's atoms vibrate harmonically on a rigid slab, with imaginary modes and those under 50 cm⁻¹ raised to that, which understates the entropy of what is loosely bound.", "°C": [200, 300, 400], "rev-vdW-DF2_zero_point_change_on_adsorbing_eV": 0.02, "free_energy_of_adsorption_at_10_Pa_eV": {"rev-vdW-DF2": [0.88, 1.11, 1.35], "r²SCAN+rVV10": [0.86, 1.1, 1.33], "optB88-vdW": [0.78, 1.02, 1.25]}, "log10_rate_constant_per_s": {"rev-vdW-DF2": [13.2, 13.6, 13.8], "r²SCAN+rVV10": [13.0, 13.4, 13.7], "optB88-vdW": [12.2, 12.7, 13.1], "range": [1.0, 0.9, 0.7]}, "unbound_at_this_structure_or_too_weakly_bound_for_a_rate_in": ["RPBE"]}, "in_rev-vdW-DF2": {"bonded": "no bond to the slab", "bonds_to_the_slab_Å": "none, and the nearest contact is 3.55 Å", "own_bonds_Å": {"F1–Si2": 1.58, "Si2–F3": 1.59, "Si2–Cl4": 2.02, "Si2–Cl5": 2.02}, "bader_charge_e": -0.05, "bader_charges_e": {"F1": -0.83, "Si2": 3.11, "F3": -0.85, "Cl4": -0.74, "Cl5": -0.74}, "work_function_eV": {"clean": 4.98, "with_it": 5.01}, "largest_move_of_a_slab_atom_Å": 0.03, "wavenumbers_cm-1": "4 6 20 32 35 36 164 195 258 293 305 490 621 866 942", "poses_and_their_eV_above_it_on_the_structures_mesh": [["no bond to the slab", 0.0], ["no bond to the slab", 0.05]], "structure_Å": "F1 0.00 0.00 5.06; Si2 -0.28 0.00 3.50; F3 0.97 0.68 2.79; Cl4 -0.45 -1.90 2.85; Cl5 -1.93 1.09 3.11"}, "run_times": ["a search for a fragment's poses with the learned potential PET-MAD (92 atoms): 549 s on 16 vCPUs (AMD EPYC).", "relaxations with a learned potential, and not DFT (92 atoms): 6 s on one shared H100.", "rev-vdW-DF2 relaxation of a slab, 6 runs (87 to 92 atoms): 33 to 286 s each on 16 vCPUs (AMD EPYC).", "rev-vdW-DF2 single point on a slab, with a search for lower electronic states, 3 runs (87 to 92 atoms): 16 to 317 s each on 16 vCPUs (AMD EPYC).", "r²SCAN+rVV10 single point on a slab, with a search for lower electronic states, 2 runs (87 to 92 atoms): 89 to 221 s each on 16 vCPUs (AMD EPYC).", "optB88-vdW single point on a slab, with a search for lower electronic states, 2 runs (87 to 92 atoms): 48 to 70 s each on 16 vCPUs (AMD EPYC).", "RPBE single point on a slab, with a search for lower electronic states, 2 runs (87 to 92 atoms): 24 to 61 s each on 16 vCPUs (AMD EPYC, Intel Xeon).", "rev-vdW-DF2 force constants of an adsorbate by finite differences in the DFT code (92 atoms): 608 s on 16 vCPUs (AMD EPYC)."]}